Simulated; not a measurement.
{"property": "formation energy and charge levels of a defect in a 2D semiconductor or insulator", "host": "monolayer MoSe₂ (2H)", "formula": "MoSe2", "defect": "Nb on a site of Mo beside Cl on a site of Se", "symbol": "Nb_Mo–Cl_Se", "series": ["Atoms on a site of Mo, beside Cl on a site of Se, in monolayer MoSe₂, with what is put in changing", "Monolayers with Nb on the site of a cation beside Cl on the site of an anion, with the host changing"], "method": "Plane-wave PAW DFT in our DFT code, on a free-standing monolayer that repeats only in its plane, with no symmetry and no vibrations. r²SCAN+rVV10 made 59 rough relaxations in a cell of 48 sites at one k-point, from different sites, remade bonds, random moves and net spins, and from the lowest neutral shapes among 120 relaxations in a learned potential. The search had no starts from the learned potential PET-MAD. In 3,051 other cases its starts gave a neutral form over 0.1 eV (4% of a typical gap) below the other first starts' in 1.0%, and such a form of another defect in 2.4%. That test covered only neutral states. r²SCAN+rVV10 relaxed the lowest few at each charge in the main cell of 108 sites at Γ, and HSE06, which has no dispersion here, relaxed the lowest few of those, and each charge's shape at the next. r²SCAN+rVV10 also tried HSE06's lowest. rev-vdW-DF2 relaxed only r²SCAN+rVV10's lowest, or failing that HSE06's. Each of these three functionals has its own lattice, which is held. Forces were brought under 0.025 eV/Å. The charges from −2 to +2 were tried. The screened hybrid is a single point on HSE06's structure. It is r²SCAN with a share of exact exchange that follows the sheet's calculated screening, from 6% at short range to 100% at long range. Spin–orbit coupling is only in the values that name it, which are single points with any moment along the normal. Each listed charge's lowest state in the main cell was tested by our DFT code's search for lower electronic states. A charged cell is corrected to a lone defect by our own form of the dielectric-slab correction (after Komsa and others, Phys. Rev. X 4, 031044), with r²SCAN+rVV10's static polarisabilities and the far atoms' potentials.", "lab_check_and_known_error": "This kind missed its lab check for levels, sites and ionisation energies, and passed it for the type of doping. The levels were measured by tunnelling in Mo and W dichalcogenides on substrates, while these sheets are free, and are themselves uncertain by 0.1 to 0.35 eV. With spin–orbit shifts added, HSE06's one-electron levels missed 21 measured depths by 0.30 eV on average (14% of the gap, against a mark of 10%), mostly by being shallower, and ordered 87% of clearly different pairs rightly. Its charge transition levels missed 12 by 0.29 eV (15%), the screened hybrid's by 0.27 (14%), and both ordered only 55% rightly. HSE06 had the measured type of doping in 24 of 26 cases, and the site, shape or spin in 10 of 14, some of them measured on thicker crystals, and two hosts' ionisation energies missed by 3% on average. Before doubtful measurements were set aside those were 25 of 29, 10 of 15 and, for three hosts, 6%. No formation energy was checked against a measurement. In r²SCAN+rVV10, and mostly in Mo and W dichalcogenides, a cell about twice as large moved formation energies and levels by 0.02 eV on average (under 1% of the mean energy or gap), though a shallow carrier's can move by 0.2. In that functional VASP repeated 49 formation energies to 0.02 eV on average (0.7% of their mean size), and 99 levels to under 0.01 eV (0.3% of the gap). In 59 cases from across this kind, a search with three times the starts found an HSE06 state that was over 0.1 eV lower (4% of a typical gap) at 10 of 195 charges, by up to 0.85 eV, though at none in a Mo or W dichalcogenide.", "definitions": "A defect counts as named while its guests stay near their sites and no other atom leaves its own by most of a bond. Other defects of the same atoms, such as swaps, weren't searched in full. Charge transition levels are thermodynamic, between the lowest shapes and spins found at each charge, and include the weakly screened energy of charging a sheet in vacuum. Of the band gaps, only the screened hybrid's and G₀W₀'s have that energy too, so a level just beyond another method's edge (a negative depth) can be inside a free sheet's gap. The screened hybrid's depths can be a few tenths of an eV too large, as its gap is mostly wider than G₀W₀'s and lacks spin–orbit coupling. A substrate or a dielectric would narrow the gap, and make donors and acceptors shallower. A carrier spreads over the cell if its mean weight on the outer half of the atoms is over 60% of that on all. A charge that is only such a carrier isn't counted, and a method that doesn't hold a charge has no value for its levels. A defect that is positive at mid-gap acts as a donor, and one that is negative as an acceptor, while a neutral one may still be a deep trap. There two charges are given where a level lies within 0.1 eV, and a neutral defect's spread carrier counts as given up. The screening length is 2π times the in-plane polarisability. One-electron levels are Kohn–Sham eigenvalues above that method's valence band, aligned by the far atoms with no charge correction. They're among the ten bands on either side of the last filled one, less those that spread over the cell. Without spin or spin–orbit coupling each holds two electrons. HSE06's solid reservoirs have r²SCAN+rVV10's cells, which are scaled to its own minimum unless they hold layers, chains or molecules. In a limit that is rich in one of the host's elements, the monolayer sets the other's, and no further compound is considered. A method in which the monolayer is unstable against its elements has no such limits. Heights count from the bent sheet, and nearest atoms are in Å from the defect's middle, with z along the normal. Moments are Hirshfeld's. A small v is a vacancy.", "notes": ["At the charge +2, r²SCAN+rVV10 didn't hold a further hole at the defect.", "At the charge +1, HSE06 didn't hold a further hole at the defect.", "In HSE06 the level to the charge -2 lies well inside the conduction band, and isn't listed.", "In HSE06 the charge -1 is stable over less than 0.15 eV, which is within the method's error."], "host_values": {"lattice_constants_Å": {"HSE06": [3.281], "r²SCAN+rVV10": [3.304], "rev-vdW-DF2": [3.304]}, "bonds_in_HSE06_Å": {"Mo–Se": [2.51]}, "band_gap_eV": {"HSE06": 1.98, "screened hybrid": 2.44, "r²SCAN+rVV10": 1.57, "rev-vdW-DF2": 1.49, "r²SCAN+rVV10 with spin–orbit coupling": 1.46, "G₀W₀ from r²SCAN, on HSE06's structure": 2.18}, "valence_band_from_the_vacuum_eV": {"HSE06": -5.72, "screened hybrid": -5.99, "r²SCAN+rVV10": -5.58, "rev-vdW-DF2": -5.53, "r²SCAN+rVV10 with spin–orbit coupling": -5.48}, "static_screening_length_in_r²SCAN+rVV10_Å": 49.5, "carriers_trapped_by_the_perfect_sheet": {"about": "In the same cells and methods, the sheet with no defect was searched for a pair of holes or of electrons that traps itself, from joined atoms and broken bonds, and in HSE06 for a single carrier, from a few distortions. A positive depth means that they are lower trapped than in the band, and a negative one that the state is metastable. No barrier to trapping was calculated, and none of this was checked against a measurement.", "states": [{"carriers": "an electron", "structure_in_HSE06": "No bond is made or broken. The largest moment is 0.53 μB, on Mo.", "transition": "(0/-1)", "below_the_conduction_band_eV": {"HSE06": -0.29, "screened hybrid": -0.07}}]}, "formation_energy_eV_per_formula_unit": {"HSE06": -2.31, "r²SCAN+rVV10": -2.05, "rev-vdW-DF2": -1.85}}, "formation_energy_when_neutral_eV": {"from bcc Nb, Cl₂ gas, bcc Mo and solid Se (P3_121)": {"HSE06": -1.14, "r²SCAN+rVV10": -1.43, "rev-vdW-DF2": -1.23}, "on the two limits": "They are lower bounds, since a guest's own compounds with the host's elements may form first, which can raise them by several eV.", "Mo-rich, with Nb from bcc Nb and Cl from Cl₂ gas": {"HSE06": -2.3, "r²SCAN+rVV10": -2.45, "rev-vdW-DF2": -2.16}, "Se-rich, with Nb from bcc Nb and Cl from Cl₂ gas": {"HSE06": -3.45, "r²SCAN+rVV10": -3.47, "rev-vdW-DF2": -3.08}}, "energy_to_part_it_into_its_two_neutral_defects_eV": {"HSE06": 1.71, "r²SCAN+rVV10": 1.63, "rev-vdW-DF2": 1.62}, "charge_with_the_Fermi_level_at_mid_gap": {"HSE06": "0", "screened hybrid": "0", "r²SCAN+rVV10": "0", "rev-vdW-DF2": "0"}, "charges_stable_within_the_gap": {"HSE06": [0, -1], "screened hybrid": [0, -1]}, "charge_transition_levels": [{"transition": "(0/-1)", "from_the_vacuum_eV": {"HSE06": -3.77, "screened hybrid": -3.76, "r²SCAN+rVV10": -3.8, "rev-vdW-DF2": -3.78, "r²SCAN+rVV10 with spin–orbit coupling": -3.79}, "above_the_valence_band_eV": {"HSE06": 1.95, "screened hybrid": 2.23, "r²SCAN+rVV10": 1.78, "rev-vdW-DF2": 1.75, "r²SCAN+rVV10 with spin–orbit coupling": 1.69}, "below_the_conduction_band_eV": {"HSE06": 0.02, "screened hybrid": 0.21, "r²SCAN+rVV10": -0.21, "rev-vdW-DF2": -0.26, "r²SCAN+rVV10 with spin–orbit coupling": -0.22}}], "agreement_of_the_methods": "HSE06, r²SCAN+rVV10 and rev-vdW-DF2 agree on the sign of the formation energy from the elements, and span 0.29 eV, or 20% of the largest. HSE06, screened hybrid, r²SCAN+rVV10 and rev-vdW-DF2 agree on its charge at mid-gap. From the vacuum, the 4 functionals' (0/-1) levels span 0.04 eV, or 2% of HSE06's gap.", "states": [{"charge": 0, "method": "HSE06", "net_spin_μB": 0, "structure": "One Nb lies on a site of Mo, with 1 Cl at 2.49 Å, 5 Se at 2.54 (×2) and 2.56 (×3) Å and 6 Mo at 3.29 (×4) and 3.31 (×2) Å. One Cl lies 0.09 Å inwards from a site of Se, with 2 Mo at 2.46 Å and 1 Nb at 2.49 Å. The two sites are 2.52 Å apart. The Nb and the Cl are 2.50 Å apart.", "Bader_charges_e": ["Nb +1.53", "Cl -0.59"], "one_electron_levels_in_the_gap_eV": {"HSE06": [], "r²SCAN+rVV10 with spin–orbit coupling": []}, "nearest_atoms": ["Nb 0.00 -0.97 -0.02", "Cl 0.00 0.97 1.55", "Mo -1.65 1.90 -0.01", "Mo 1.65 1.90 -0.01", "Se 1.67 -1.93 -1.68", "Se -1.67 -1.93 -1.68", "Se 1.67 -1.92 1.66", "Se -1.67 -1.92 1.67", "Se 0.00 0.97 -1.68", "Se -1.64 3.78 1.65", "Se 1.65 3.78 1.65", "Se 3.28 0.94 1.64", "Se -3.28 0.94 1.64", "Mo -1.65 -3.81 0.00", "Mo 1.65 -3.81 0.00", "Mo -3.29 -0.95 -0.01", "Mo 3.29 -0.95 -0.01"]}, {"charge": -1, "method": "HSE06", "net_spin_μB": 1, "structure": "One Nb lies on a site of Mo, with 1 Cl at 2.51 Å, 5 Se at 2.54 (×4) and 2.57 Å and 6 Mo at 3.30 (×4) and 3.33 (×2) Å. One Cl lies 0.08 Å inwards and 0.06 Å sideways from a site of Se, with 1 Nb at 2.51 Å and 2 Mo at 2.52 Å. The two sites are 2.51 Å apart. The Nb and the Cl are 2.52 Å apart.", "largest_moments_μB": ["Mo 0.60", "Mo 0.59", "Mo -0.27"], "Bader_charges_e": ["Nb +1.54", "Cl -0.61"], "one_electron_levels_in_the_gap_eV": {"HSE06": ["1.08: up, filled, 68% on Mo, 27% on Se", "0.16: down, filled, 71% on Mo, 26% on Se"], "r²SCAN+rVV10 with spin–orbit coupling": ["1.20: filled"]}, "charge_correction_eV": 0.72, "nearest_atoms": ["Nb 0.00 -0.98 -0.01", "Cl 0.00 0.98 1.57", "Mo -1.75 1.85 -0.02", "Mo 1.75 1.85 -0.02", "Se 1.66 -1.94 -1.67", "Se -1.66 -1.94 -1.67", "Se 1.67 -1.93 1.67", "Se -1.67 -1.93 1.67", "Se 0.00 0.99 -1.66", "Se 1.65 3.76 1.63", "Se -1.65 3.76 1.63", "Mo 1.66 -3.83 0.00", "Mo -1.66 -3.83 0.00", "Mo -3.30 -0.97 0.00", "Mo 3.30 -0.97 0.00", "Se -3.32 0.90 1.68", "Se 3.32 0.90 1.68"]}], "run_times": ["r²SCAN+rVV10 single point in our DFT code (48 atoms): 16 s on 4 vCPUs (AMD EPYC).", "r²SCAN+rVV10 rough relaxations of the search, up to eight in turn, in our DFT code, 15 runs (48 atoms): 70 to 2,906 s each on 4 vCPUs (AMD EPYC 9755).", "relaxations with a learned potential, and not DFT (48 atoms): 2 s on one shared H100.", "r²SCAN+rVV10 single point in our DFT code, 4 runs (108 atoms): 37 to 147 s each on 16 vCPUs (AMD EPYC, AMD EPYC 9755).", "r²SCAN+rVV10 relaxation in our DFT code, 11 runs (108 atoms): 102 to 451 s each on 16 vCPUs (AMD EPYC 9755, Intel Xeon 6975P-C).", "HSE06 single point in our DFT code (108 atoms): 18 s on one H200.", "HSE06 relaxation in our DFT code, 8 runs (108 atoms): 13 to 29 s each on one H100.", "HSE06 search for a lower electronic state in our DFT code, 3 runs (108 atoms): 45 to 175 s each on one H100.", "r²SCAN+rVV10 search for a lower electronic state in our DFT code, 2 runs (108 atoms): 563 to 736 s each on 16 vCPUs (AMD EPYC 9755).", "screened hybrid single point in our DFT code (108 atoms): 23 s on one H200.", "screened hybrid single point with a search for a lower electronic state in our DFT code, 3 runs (108 atoms): 44 to 130 s each on one H100.", "rev-vdW-DF2 single point in our DFT code (108 atoms): 30 s on 16 vCPUs (AMD EPYC).", "rev-vdW-DF2 relaxation with a search for a lower electronic state in our DFT code, 3 runs (108 atoms): 109 to 522 s each on 16 vCPUs (AMD EPYC 9755).", "r²SCAN+rVV10 spin–orbit single point in our DFT code (108 atoms): 14 s on one H200.", "r²SCAN+rVV10 spin–orbit single point with a search for a lower electronic state in our DFT code, 2 runs (108 atoms): 20 to 53 s each on one H100."]}